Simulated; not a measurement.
{"formula": "ScTi2Rh3", "space_group": "P4/mmm", "property": "plasma frequency and Fermi velocity", "method": {"name": "r²SCAN", "program": "The DFT code and BoltzTraP2 26.3.1", "known_error": "In our tests on 28 metals, its plasma frequencies missed the measured ones by 13% in the median and were mostly too high, most of all in the magnets Fe and FeSn, at 1.7 and 2.6 times the measured."}, "notes": ["BoltzTraP2 interpolated the bands from 9416 irreducible k-points. The sums over the Fermi surface are at 300 K, without spin–orbit coupling. The plasma frequency is Drude's, unscreened. All electrons are taken to have one mean free path λ, which isn't calculated. Correlations that make electrons heavier are left out."], "values": {"plasma_frequency_eV": 4.18, "rms_fermi_velocity_1e5_m_per_s": 3.49, "resistivity_times_mean_free_path_1e-16_ohm_m2": 10.7, "lowest_plasma_frequency_eV": 3.85, "highest_plasma_frequency_eV": 4.77, "resistivity_times_mean_free_path_along_best_axis_1e-16_ohm_m2": 8.83, "resistivity_times_mean_free_path_along_worst_axis_1e-16_ohm_m2": 12.0}, "structure": {"cell": {"a": 3.038, "c": 10.027}, "sites": [["Sc", "1a", 0, 0, 0], ["Ti", "2g", 0, 0, 0.3381], ["Rh", "1d", 0.5, 0.5, 0.5], ["Rh", "2h", 0.5, 0.5, 0.1882]], "relaxed_in": "r²SCAN", "starting_structure": "a calculated one from the Alexandria database"}, "ground_state": {"method": "r²SCAN", "program": "dft", "energy_above_hull_meV_per_atom": 21, "magnetic_order": "none"}, "notes_on_the_results": {"notes": ["The plasma frequency is 3.85 eV in the ab plane and 4.77 along c, with a root mean square of 4.18. On their own k-mesh, these sums have 0.85 states per eV and atom at the Fermi level.", "The resistivity times λ is 12.0 × 10⁻¹⁶ Ω m² in the ab plane and 8.83 along c, with a harmonic mean of 10.7."]}, "run_times": {"this_property": ["r²SCAN single point with band energies, 7 runs (6 atoms, 486 k-points): from 11 s (bands at 90 k-points) to 23 s (bands at 320 k-points) on 4 vCPUs (AMD EPYC), summing to 2.2 min.", "r²SCAN single point with band energies, 11 runs (6 atoms, 486 k-points): from 10 s (bands at 528 k-points) to 17 s (bands at 1,570 k-points) on 16 vCPUs (AMD EPYC), summing to 2.4 min.", "BoltzTraP2, band interpolation and Boltzmann transport, 4 runs (6 atoms, 7 bands): from 4 s (90 irreducible k-points) to 14 s (1,280 irreducible k-points) on 4 vCPUs (AMD EPYC), summing to 29 s.", "BoltzTraP2, band interpolation and Boltzmann transport, 2 runs (6 atoms, 7 bands): 65 s (3,472 irreducible k-points) and 13 min (9,416 irreducible k-points) on 32 vCPUs (AMD EPYC).", "Together these used 8.2 vCPU-hours."]}}